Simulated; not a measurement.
{"formula": "Fr4HgSb2", "space_group": "R-3m", "property": "Mössbauer parameters", "of": {"nucleus": "121Sb"}, "method": {"name": "r²SCAN+rVV10", "program": "dft", "known_error": "In our tests its isomer shifts missed 16 measured ones by 0.5 mm/s on average, and its quadrupole couplings missed 83 measured ones of various elements, three of them Sb's, by 10% in the median."}, "notes": ["The parameters are for atoms at rest. Velocities are for the γ ray of 37.13 keV. The coupling is eQVzz, for the ground level's tabulated quadrupole moment Q of −543 mb (Stone, IAEA, INDC(NDS)-0833, 2021).", "The isomer shift is against InSb, from the density at the nucleus by a straight line that is fitted to the measured shifts of 16 sites. In our tests that line put InSb itself at +0.47 mm/s, and not at zero. How well it ranks similar crystals hasn't been tested.", "Spin–orbit coupling is left out, which can move the gradients at and beside Hg and Sb. In our tests it moved some heavy elements' by next to nothing, and Bi's in Bi₂Se₃ by over half.", "The remaining notes are on the crystal's structure and ground state.", "Nearly all the compounds of Fr from which the hull is built are copies of like elements' compounds, so a missing competing phase is likelier than usual.", "Without spin–orbit coupling, a narrow gap in r²SCAN+rVV10 of a compound of Sb, Te, Hg or Tl can be too wide as well as too narrow."], "values": {"sites": {"Sb": {"isomer_shift_mm_per_s": 0.22, "quadrupole_coupling_mm_per_s": -9.91, "Vzz_1e21_V_per_m2": 22.6, "asymmetry": 0, "Vzz_axis": "along c (towards a neighbouring Hg)"}}}, "structure": {"cell": {"a": 6.538, "c": 31.422}, "sites": [["Fr", "6c", 0, 0, 0.2072], ["Fr", "6c", 0, 0, 0.3737], ["Hg", "3a", 0, 0, 0], ["Sb", "6c", 0, 0, 0.0847]], "relaxed_in": "r²SCAN+rVV10", "starting_structure": "a guess, made by putting other elements into another crystal's structure, with its cell estimated from like compounds, by learned potentials and a fit to DFT's volumes"}, "ground_state": {"method": "r²SCAN+rVV10", "program": "dft", "energy_above_hull_meV_per_atom": 0, "magnetic_order": "none"}, "notes_on_the_results": {"notes": ["By Löwdin's projections, Sb's valence shell holds 1.83 s and 4.55 p electrons, of which the p orbital along the axis of Vzz holds 1.30 electrons, and the two across it 1.63 each on average. These counts move charge from anions to cations, so they compare only between sites with like neighbours, and to about 0.03 electron. In our tests such counts followed large changes of a gradient, but not always those of about 10%. In a few test crystals an s electron was worth about −19 mm/s of shift, and a p electron +1."]}, "run_times": {"this_property": ["r²SCAN+rVV10 single point with electric field gradients (7 atoms, 108 k-points): 47 s on 4 vCPUs (Intel Xeon).", "r²SCAN+rVV10 single point (7 atoms, 108 k-points): 61 s on 4 vCPUs (Intel Xeon).", "Together these used 7.2 vCPU-minutes."]}}